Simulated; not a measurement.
{"formula": "AuIn2", "space_group": "Fm-3m", "property": "relaxed structure and ground state", "method": {"name": "revPBE+D3", "program": "dft", "in_general": "The crystal is relaxed with density functional theory in a plane-wave PAW code, using revPBE+D3, with spin. That is revPBE, a GGA functional, with the D3(BJ) correction for dispersion forces. DFT starts from a learned potential's guess (PET-MAD or PET-OMat) where that lies near the starting structure, and from the starting structure too where the guess goes far. A few collinear magnetic orders are tried wherever a moment survives, and the relaxation keeps the starting symmetry unless such an order lowers it. All this is at 0 K, for perfectly ordered crystals, without zero-point energy, spin–orbit coupling or a Hubbard U."}, "structure": {"cell": {"a": 6.552}, "sites": [["Au", "4a", 0, 0, 0], ["In", "8c", 0.25, 0.25, 0.25]], "relaxed_in": "revPBE+D3", "starting_structure": "a measured one from the Crystallography Open Database", "before_relaxation": {"space_group": "Fm-3m", "cell": {"a": 6.502}, "sites": [["Au", "4a", 0, 0, 0], ["In", "8c", 0.25, 0.25, 0.25]]}}, "values": {"volume_Å3_per_atom": 23.44, "density_g_per_cm3": 10.08, "formation_energy_eV_per_atom": -0.161, "band_gap_eV": 0.0, "magnetic_order": "none"}, "measured": ["Measured at an unlisted temperature: a = 6.502 Å (Wyckoff, Crystal Structures, volume 1, 1963; COD 9009001). The relaxed volume is 2.3% larger."], "notes_on_the_results": {"notes": ["Relaxed AuIn₂: space group Fm-3m, 3 atoms in the primitive cell, 23.44 Å³ per atom, 10.08 g/cm³", "Neighbours: Au has 8 In at 2.84 Å [cube]. In has 4 Au at 2.84 Å and 6 In at 3.28 Å.", "Formation energy: −0.161 eV per atom, from fcc Au (space group Fm-3m) and fcc In (space group Fm-3m, not its usual form).", "Magnetism: no moments. No lower state came from starting with parallel spins.", "Band gap (revPBE+D3): none, so it is a metal. The density of states at the Fermi level, averaged over about 0.1 eV, is 0.35 per eV per atom."]}, "run_times": {"this_calculation": ["revPBE+D3 single point, 4 runs (3 atoms): from 1 s (5×5×5 k-mesh, spin-polarised) to 3 s (432 k-points, spin-polarised, light settings) on 4 vCPUs (AMD EPYC), summing to 7 s.", "revPBE+D3 relaxation, 2 runs (3 atoms, 4 steps): 3 s (8×8×8 k-mesh) and 7 s (14×14×14 k-mesh) on 4 vCPUs (AMD EPYC).", "revPBE+D3 single point with band energies (3 atoms, 9×9×9 k-mesh, bands at 108 k-points): 2 s on 4 vCPUs (AMD EPYC).", "s-dftd3, D3 dispersion energies at several volumes (3 atoms): 2 s on 4 vCPUs (Intel Xeon).", "Together these used 84 vCPU-seconds."]}}